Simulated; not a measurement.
{"formula": "Fr5HCl4", "space_group": "Immm", "property": "spin–orbit splittings at the band edges", "method": {"name": "r²SCAN with spin–orbit coupling", "program": "dft", "known_error": "In our tests on 11 semiconductors with no atom heavier than tellurium, r²SCAN's split-off energies were typically 5% under the measured ones (in Carrier and Wei, arXiv:cond-mat/0403409), while its gaps are usually too narrow, and its spin splittings have had only one test against measurement (Sakano et al., arXiv:1205.3005)."}, "notes": ["The bands, and so the gap, were made self-consistent with spin–orbit coupling, with no atom moved.", "The crystal has an inversion, which with time reversal keeps every level twofold, so no band's spins are split.", "Coordinates of k are in the reciprocal axes of the conventional cell.", "The remaining notes are on the crystal's structure and ground state.", "Nearly all the compounds of Fr from which the hull is built are copies of like elements' compounds, so a missing competing phase is likelier than usual.", "The gap in r²SCAN+rVV10 is typically 20 to 30% too narrow, by our tests."], "values": {"r²SCAN_gap_without_the_coupling_eV": 3.1, "r²SCAN_gap_with_the_coupling_eV": 3.08, "valence_top_at": "near k = (0.5, 0.5, 0.02)", "conduction_bottom_at": "Γ", "valence_spin_splitting_meV": 0, "valence_spin_splitting_coefficient_α_eV_Å": 0, "conduction_spin_splitting_meV": 0, "conduction_spin_splitting_coefficient_α_eV_Å": 0}, "structure": {"cell": {"a": 4.888, "b": 6.991, "c": 24.72}, "sites": [["Fr", "2a", 0, 0, 0], ["Fr", "4i", 0, 0, 0.2033], ["Fr", "4i", 0, 0, 0.4104], ["H", "2d", 0.5, 0, 0.5], ["Cl", "4j", 0.5, 0, 0.1007], ["Cl", "4j", 0.5, 0, 0.3065]], "relaxed_in": "r²SCAN+rVV10", "starting_structure": "a guess, made by putting other elements into another crystal's structure, with its cell estimated from like compounds, by learned potentials and a fit to DFT's volumes"}, "ground_state": {"method": "r²SCAN+rVV10", "program": "dft", "energy_above_hull_meV_per_atom": 45, "magnetic_order": "none"}, "notes_on_the_results": {"notes": ["Without the coupling, neither edge is a threefold level that lies clear of the other bands, so no split-off energy is given."]}, "run_times": {"this_property": ["r²SCAN single point, 2 runs (10 atoms): 12 s (25 k-points) and 33 s (96 k-points) on 4 vCPUs (Intel Xeon).", "r²SCAN single point with band energies, 2 runs (10 atoms, 25 k-points): 28 s (bands at 36 k-points) and 29 s (bands at 13 k-points) on 4 vCPUs (Intel Xeon).", "r²SCAN+SOC single point with band energies (10 atoms, 25 k-points, with a search for the band edges over many further k-points): 7.0 min on 16 vCPUs (Intel Xeon).", "Together these used 2.0 vCPU-hours."]}}